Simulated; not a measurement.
{"material": "amorphous Al₈₄Hf₁₆ oxide", "nominal_atomic_percent": {"Al": 32.56, "Hf": 6.2, "O": 61.24}, "how_its_cells_were_made": "The learned potential PET-MAD-S 1.6 cooled 6 melts of about 98 atoms (starting temperature 3100 to 3500 K) at 68 to 77 K/ps, with its pressure corrected to DFT's, to 45% of their starting temperature, and then to 300 K in a few ps. VASP, in r²SCAN+rVV10 without spin, then relaxed each glass's atoms and volume at 0 K. Springs kept the hot anions from pairing. So fast a quench leaves more disorder than a real glass has, and the composition may really crystallise or unmix.", "cell": "Number 5 of 6. One cell's values scatter about the glass's.", "atoms_in_the_cell": {"Al": 32, "Hf": 6, "O": 60}, "structure": {"method": "A learned potential's quench, last relaxed in r²SCAN+rVV10 by our DFT code.", "cubic_cell_side_angstrom": 10.128, "positions_angstrom": {"Al": [[0.86, 6.37, 5.92], [0.84, 5.11, 3.23], [6.89, 3.77, 4.72], [6.5, 1.81, 9.67], [8.69, 6.3, 2.17], [6.23, 0.57, 2.34], [3.03, 3.64, 0.19], [3.71, 0.84, 8.78], [5.25, 3.47, 1.86], [4.59, 3.02, 7.4], [2.42, 1.14, 6.06], [6.09, 5.61, 6.66], [3.9, 9.59, 4.1], [3.09, 1.96, 3.17], [2.2, 8.53, 6.87], [3.82, 4.58, 5.1], [7.03, 9.75, 4.97], [1.35, 9.93, 3.01], [8.85, 6.64, 8.12], [0.19, 1.33, 7.62], [7.54, 1.48, 7.18], [1.12, 1.3, 0.7], [1.45, 3.71, 5.48], [3.16, 7.29, 2.09], [2.08, 9.11, 9.75], [5.84, 6.13, 3.61], [6.31, 7.63, 1.33], [8.86, 4.03, 7.02], [3.11, 5.47, 7.98], [4.93, 7.87, 5.71], [9.91, 9.48, 5.6], [8.4, 6.91, 4.84]], "Hf": [[6.32, 5.29, 9.62], [6.33, 9.0, 8.49], [9.26, 2.05, 3.29], [9.45, 3.59, 0.05], [0.97, 6.46, 0.32], [9.22, 9.3, 0.02]], "O": [[10.09, 0.24, 4.06], [7.42, 3.59, 10.02], [5.31, 0.37, 9.35], [5.59, 8.84, 4.38], [6.11, 2.0, 1.31], [7.14, 5.58, 5.16], [1.3, 3.01, 0.14], [3.13, 9.19, 8.3], [7.9, 2.94, 5.98], [1.98, 5.38, 4.74], [0.98, 8.11, 5.48], [9.88, 4.97, 1.59], [3.84, 1.4, 7.0], [6.89, 9.3, 1.42], [3.06, 3.07, 4.56], [8.16, 8.1, 8.81], [1.18, 2.3, 6.47], [2.19, 6.74, 7.2], [9.5, 7.53, 1.2], [3.85, 2.71, 9.05], [5.42, 3.9, 5.91], [9.03, 0.59, 6.64], [6.25, 2.47, 8.01], [9.35, 1.93, 1.3], [0.62, 8.15, 9.18], [2.65, 7.72, 0.5], [9.66, 6.22, 3.79], [7.33, 7.01, 3.21], [9.73, 5.5, 9.15], [3.09, 4.19, 6.76], [0.67, 9.67, 1.32], [7.35, 0.84, 3.72], [1.26, 10.09, 6.8], [7.31, 6.12, 1.01], [2.57, 0.61, 4.42], [4.68, 6.24, 5.06], [2.67, 0.6, 0.09], [6.52, 0.06, 6.62], [0.3, 0.63, 9.26], [9.27, 2.78, 8.21], [4.88, 4.56, 0.54], [5.49, 4.37, 3.41], [2.74, 8.71, 3.03], [8.36, 8.66, 5.07], [0.22, 4.68, 6.37], [7.72, 0.53, 9.11], [7.58, 5.27, 7.76], [4.59, 0.78, 3.07], [9.26, 6.81, 6.47], [7.89, 3.45, 3.33], [1.99, 5.97, 2.16], [4.92, 5.33, 8.03], [1.57, 1.49, 2.42], [3.55, 8.84, 5.75], [3.54, 3.06, 1.85], [0.47, 3.47, 3.91], [6.04, 7.47, 6.96], [5.75, 7.47, 9.74], [4.9, 7.01, 2.33], [2.45, 5.19, 9.56]]}}, "density": {"method": "The volume that VASP's r²SCAN+rVV10 gave after the learned potential's quench.", "known_error": "It was 4% from the measured density (root mean square) in 45 oxide glasses and dense films.", "g_per_cm3": 4.63}, "thermal_conductivity": {"method": "Calculated by the harmonic theory of Allen and Feldman, in r²SCAN+rVV10 without spin, by our plane-wave PAW DFT code. That relaxed the cell's atoms again at its volume, to 0.003 eV/Å, and found its force constants by perturbation theory, at 500 eV and Γ. They were interpolated to 4×4×4 wavevectors, with the long-ranged forces of the Born charges. A mode's diffusivity sums its couplings to the others by the heat flux, and we gave that sum's delta function a Gaussian's standard deviation of 1.5 meV, which is four spacings of the lower half of the modes. The modes have Bose–Einstein statistics, and the structure is frozen at every temperature. Anharmonicity, the long free paths of sound waves, any electrons' heat and a film's interfaces are left out.", "known_error": "It usually reads low, and it failed its check on films. For about 55 bulk oxide glasses at room temperature, it gave a median 0.8 of the measured value, and 0.65 to 1.1 for eight in ten. About a quarter of those were measured as diffusivities, which we multiplied by our own heat capacities. For 19 oxide and nitride films the median was 0.8 too, but that range was 0.5 to 1.6, and it predicted the changes between one laboratory's films no better than assuming none. In–Zn and In–Ga–Zn oxides read 0.45 to 0.75, and no oxide of Hf or Zr could be checked. Other temperatures are nearly unchecked, and the cold values can be much lower still, as Si₃N₄'s was at 100 K.", "at_300_k_w_per_m_k": 1.25, "along_x_y_and_z_at_300_k_w_per_m_k": [1.2, 1.3, 1.25], "by_temperature_w_per_m_k": {"100 K": 0.439, "150 K": 0.719, "200 K": 0.947, "250 K": 1.12, "300 K": 1.25, "400 K": 1.42, "500 K": 1.51, "600 K": 1.57}}, "dielectric_response": {"method": "Perturbation theory in r²SCAN+rVV10 by our DFT code, on a shifted 2×2×2 mesh, with the ions' part from the harmonic modes at Γ. One soft mode can dominate that part in a cell.", "known_error": "These weren't themselves checked against measurements. In 356 oxide cells both constants were a median 2% above those of a method in VASP, whose static constant erred by about 25% against measured oxides. That one was 1.6 to 1.8 times too high for five of nine films with much La or Zr, and only 0.4 to 0.6 of the four highest measured constants, those of Nb₂O₅, SrTa₂O₆, LaLuO₃ and a bismuth borate.", "electronic_dielectric_constant": 3.17, "static_dielectric_constant": 11.3, "mean_born_charges_e": {"Al": 2.87, "Hf": 4.56, "O": -1.99}}, "run_times": ["r²SCAN+rVV10 relaxation, perturbation theory with a field and Allen–Feldman sums in our DFT code (98 atoms): 392 s on 16 vCPUs (AMD EPYC)."]}